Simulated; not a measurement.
{"formula": "LiYbAs", "space_group": "Pnma", "property": "surface energy and work function", "of": {"face": "(0 0 1)", "termination": "Li, with As at 0.32 Å beneath it as cut"}, "method": {"name": "r²SCAN on a slab", "program": "dft", "known_error": "In our r²SCAN tests, work functions were 0.2 eV too low on average and up to 0.7 (37 faces of 16 crystals), and five elements' mean surface energies within 21% of measurement; compounds' are untested."}, "notes": ["The surface stress is rough: in our test on one face of a metal, it went from 0.8 to 1.9 N/m with the mesh and the thickness.", "The slab is bare and stoichiometric. A learned potential (PET-OMat) chose its cut and starting positions, from which r²SCAN relaxed it. A reconstruction may have been missed, and no other thickness was tried.", "The values leave out spin–orbit coupling.", "The remaining notes are on the crystal's structure and ground state.", "A real form can lie above another if it is made at high pressure or temperature. DFT can also misrank two forms, as r²SCAN puts rutile above anatase, and hcp Co above bcc.", "r²SCAN binds trivalent Yb too weakly, by about 0.6 eV for each Yb atom beyond its usual error, and divalent YbCl₂ by 0.4, in our tests against measurement."], "caution": "Some of these results are doubtful; see the notes after them.", "structure": {"cell": {"a": 7.106, "b": 4.242, "c": 7.906}, "sites": [["Li", "4c", 0.1469, 0.25, 0.0662], ["Yb", "4c", 0.0192, 0.25, 0.6943], ["As", "4c", 0.2651, 0.25, 0.3937]], "relaxed_in": "r²SCAN", "starting_structure": "a calculated one from the Materials Project", "slab": {"atoms": 24, "thickness_A": 15.8, "surface_cell": {"a": 4.24, "b": 7.11, "gamma": 90.0}}}, "values": {"surface_energy_J_per_m2": 1.06, "work_function_eV": 3.02, "tensile_surface_stress_averaged_over_directions_N_per_m": 1.2, "outer_atoms_move_out_from_slab_middle_A": {"Li": 0.82}}, "ground_state": {"method": "r²SCAN", "program": "dft", "energy_above_hull_meV_per_atom": 9, "magnetic_order": "none"}, "notes_on_the_results": {"notes": ["Relaxing moves Li atoms by up to 1.1 Å, so the values are of a face that has rearranged, and may no longer end as it was cut.", "The cut breaks 13.3 Li–As (2.60 Å), 13.3 Li–Yb (3.08 to 3.35 Å) and 6.6 Yb–As (2.95 Å) bonds per nm², for the two new faces together.", "The remaining notes are on the crystal's structure and ground state.", "The crystal lies 9 meV per atom above another structure of this formula, one from our own calculations in space group P-62m.", "r²SCAN puts ytterbium's filled 4f states too high, which often closes a gap. In that functional the crystal's electrons nearly fill whole bands, so the real one may well be a semiconductor.", "Spin–orbit coupling takes the ground state's density of states at the Fermi level from 0.19 to 3.85 per eV per atom. So large a change may come from a sharp peak, and is then unreliable."]}, "run_times": {"this_property": ["The learned potential PET-OMat, first guess at the structure, which DFT may not use (12 atoms): 10 s on 4 vCPUs (AMD EPYC).", "The learned potential PET-OMat, screening and relaxations of candidate slabs, 3 runs (at most 112 atoms): from 55 s (1 face) to 4.5 min (13 faces) on 16 vCPUs (AMD EPYC), summing to 6.5 min.", "r²SCAN relaxation in a fixed cell, 5 runs (cell with vacuum): from 40 s (24 atoms, 45 k-points, 5 steps) to 4.7 min (48 atoms, 27 k-points, 6 steps) on 16 vCPUs (Intel Xeon), summing to 10 min.", "r²SCAN single point, 9 runs: from 20 s (12 atoms, 910 k-points) to 4.4 min (36 atoms, 78 k-points, cell with vacuum) on 16 vCPUs, summing to 13 min.", "Together these used 7.8 vCPU-hours.", "These runs were for 5 cuts of its faces together."]}}